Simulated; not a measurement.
{"formula": "La3RuGa3Ge2", "space_group": "P-62m", "property": "Bader charges", "method": {"name": "r²SCAN, with Bader's analysis of the density", "program": "our DFT code", "known_error": "In our tests on over 100 crystals, our DFT code's and VASP's mean charges of an element differed by 0.01 e in the median, and by about 0.3 e at most, in perchlorates, where our DFT code's match a calculation with all the electrons."}, "notes": ["A Bader charge is not an oxidation state: in a salt it's usually smaller, and in an alloy it also counts how the atoms share the space.", "Our own script averages the atoms' charges, and gives any maximum of the density on a bond between two like atoms of a non-metal or metalloid to those atoms.", "Electrons between the atoms, as in an electride, count as an atom's unless the density has a maximum there."], "values": {"mean_charges_e": {"La": 1.39, "Ru": -1.05, "Ga": -0.15, "Ge": -1.35}, "mean_basin_volumes_Å3": {"La": 22.5, "Ru": 22.2, "Ga": 19.3, "Ge": 27.2}}, "structure": {"cell": {"a": 7.274, "c": 4.409}, "sites": [["La", "3f", 0.4019, 0, 0], ["Ru", "1a", 0, 0, 0], ["Ga", "3g", 0.7815, 0, 0.5], ["Ge", "2d", "1/3", "2/3", 0.5]], "relaxed_in": "r²SCAN", "starting_structure": "a calculated one from the Alexandria database"}, "ground_state": {"method": "r²SCAN", "program": "our DFT code", "energy_above_hull_meV_per_atom": 73, "magnetic_order": "none"}, "run_times": {"this_property": ["Our DFT code, r²SCAN single point with Bader charges (9 atoms, 539 k-points): 36 s on 4 vCPUs (AMD EPYC)."]}}